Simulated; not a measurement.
{"formula": "ScRhGaAl4", "space_group": "P4/mmm", "property": "Bader charges", "method": {"name": "r²SCAN, with Bader's analysis of the density", "program": "our DFT code", "known_error": "In our tests on over 100 crystals, our DFT code's and VASP's mean charges of an element differed by 0.01 e in the median, and by about 0.3 e at most, in perchlorates, where our DFT code's match a calculation with all the electrons."}, "notes": ["A Bader charge is not an oxidation state: in a salt it's usually smaller, and in an alloy it also counts how the atoms share the space.", "Our own script averages the atoms' charges, and gives any maximum of the density on a bond between two like atoms of a non-metal or metalloid to those atoms.", "Electrons between the atoms, as in an electride, count as an atom's unless the density has a maximum there."], "values": {"mean_charges_e": {"Sc": 1.35, "Rh": -4.6, "Ga": -1.31, "Al": 1.14}, "mean_basin_volumes_Å3": {"Sc": 11.4, "Rh": 36.8, "Ga": 23.8, "Al": 11.3}}, "structure": {"cell": {"a": 4.186, "c": 6.688}, "sites": [["Sc", "1a", 0, 0, 0], ["Rh", "1b", 0, 0, 0.5], ["Ga", "1c", 0.5, 0.5, 0], ["Al", "4i", 0, 0.5, 0.2972]], "relaxed_in": "r²SCAN", "starting_structure": "a calculated one from the Open Quantum Materials Database"}, "ground_state": {"method": "r²SCAN", "program": "our DFT code", "energy_above_hull_meV_per_atom": 0, "magnetic_order": "none"}, "run_times": {"this_property": ["Our DFT code, r²SCAN single point with Bader charges (7 atoms, 720 k-points): 11 s on 4 vCPUs (AMD EPYC)."]}}